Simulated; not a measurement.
{"formula": "Ba2RhInN", "space_group": "P4/mmm", "property": "Bader charges", "method": {"name": "r²SCAN+rVV10, with Bader's analysis of the density", "program": "our DFT code", "known_error": "In our tests on over 100 crystals, our DFT code's and VASP's mean charges of an element differed by 0.01 e in the median, and by about 0.3 e at most, in perchlorates, where our DFT code's match a calculation with all the electrons."}, "notes": ["A Bader charge is not an oxidation state: in a salt it's usually smaller, and in an alloy it also counts how the atoms share the space.", "Our own script averages the atoms' charges, and gives any maximum of the density on a bond between two like atoms of a non-metal or metalloid to those atoms.", "Electrons between the atoms, as in an electride, count as an atom's unless the density has a maximum there."], "caution": "The crystal's structure or ground state is in some doubt; see the notes after the results.", "structure": {"cell": {"a": 5.918, "c": 3.77}, "sites": [["Ba", "2e", 0, 0.5, 0.5], ["Rh", "1a", 0, 0, 0], ["In", "1c", 0.5, 0.5, 0], ["N", "1b", 0, 0, 0.5]], "relaxed_in": "r²SCAN+rVV10", "starting_structure": "a calculated one from the Alexandria database"}, "values": {"mean_charges_e": {"Ba": 1.16, "Rh": -0.21, "In": -0.88, "N": -1.23}, "mean_basin_volumes_Å3": {"Ba": 27.2, "Rh": 26.3, "In": 37.7, "N": 13.7}}, "ground_state": {"method": "r²SCAN+rVV10", "program": "our DFT code", "energy_above_hull_meV_per_atom": 106, "magnetic_order": "antiferromagnetic"}, "notes_on_the_results": {"notes": ["The remaining notes are on the crystal's structure and ground state.", "Only some starts reach its moments, and DFT often gives such a metal moments that the real one lacks, so this one's may not be real."]}, "run_times": {"this_property": ["Our DFT code, r²SCAN+rVV10 single point with Bader charges, 2 runs (10 atoms, 360 k-points, spin-polarised): 37 to 52 s each on 16 vCPUs (AMD EPYC)."]}}